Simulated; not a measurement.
{"material": "amorphous Hf₀.₈Si₀.₂O₂ on GaAs", "family": "amorphous insulators on silicon, germanium and other cubic channels", "design": {"channel": "GaAs", "host": "Hf", "guest": "Si", "share": 0.2, "nitrogen": 0}, "what": "one periodic stack of amorphous Hf₀.₈Si₀.₂O₂ and GaAs(001), with two interfaces", "formula": "Ga48Hf36As40O102Si9", "method": "A stack is periodic, with two abrupt interfaces on GaAs(001), and has no native oxide, interlayer, hydrogen or fixed charge. Both of the channel's faces end in Ga. The insulator has just enough extra anions to take the electrons of the faces' cut bonds. The insulator was melted and quenched between the faces by the learned potential PET-MAD, with every mass set to 25 u, under restraints that keep the channel whole, its back bonds free of anions, the anions apart and the film unpolarised. Then r²SCAN relaxed it for up to about eight steps at one k-point, with the channel's inner planes held, and lined up the two sides by the potentials at their atoms. The insulator's edges are medians over 6 cells of the glass alone, which PET-MAD quenched and r²SCAN relaxed. They are from PBE0 with 1/ε∞ of exact exchange, in one snapshot of PET-MAD's zero-point and 300 K vibrations. The channel's edges are HSE06's at r²SCAN's lattice, with the valence edge raised as spin–orbit coupling raises r²SCAN's. The code is our DFT code, but for the channel's lattice and spin–orbit shift and the glass's ε∞, which are VASP's.", "check_against_measurements": {"summary": "This method failed its check, against internal photoemission from one group on 12 channels and photoemission from seven groups on silicon. Between channels, a change in the insulator's conduction edge over the channel's valence edge was 0.68 eV off (root mean square), where 0.5 was allowed and predicting no change gives 0.70. A change of insulator was 0.69 eV off for electrons, against 0.64, and 0.87 for holes, against 0.92. Without silica, both were about twice as far off as predicting no change. Against internal photoemission, the conduction edges of insulators other than silica lay 0.5 eV too low on silicon, on average, and 0.5 eV too high on germanium. Barriers for holes were 0.7 eV too high on average, and Al₂O₃'s and HfO₂'s on silicon 0.9 to 2.3 eV too high. Nine of the alloy channels weren't compared, SiGe among them. The channel's gap, which the barrier for electrons subtracts, is unchecked, as are the density, the permittivity and the bonds.", "properties": {}}, "caveats": ["The potential feels no long-range field, and it sets where the ions near the interface end up, and so the interface's dipole. Melting eight pairs again in r²SCAN moved their mean barriers by up to 0.7 eV, and the standard errors leave that out.", "A stack has a gap if r²SCAN gives it over 0.3 eV at its one k-point. The others are averaged in, and the mean is unsound if they are the majority.", "By our own rule, a cell is partly crystallised if its cations' strongest Bragg peak is over half a perfect crystal's. Glassy ones have 0.15 to 0.4 of it, and some lie between.", "The hybrid's gaps of these glasses can miss those of real films by about 2 eV either way. Silica's is 9.9 eV against a measured 8.9 (Afanas'ev and Stesmans, 2000)."], "this_stack": {"electron_barrier_ev": 2.545, "hole_barrier_ev": 2.822, "r2scan_gap_at_one_k_point_ev": 0.188}, "mean_of_all_stacks": {"electron_barrier_ev": 2.361, "hole_barrier_ev": 3.006, "percent_with_a_gap": 90.0}, "partly_crystallised": false, "strongest_bragg_peak_of_the_cations": 0.189, "mean_atom_of_the_channel_faces": {"bonds_to_insulator_anions": 1.875, "bonds_to_insulator_cations": 0.125, "bonds_along_the_face": 0.125, "share_with_under_four_bonds": 0.062}, "largest_force_left_ev_angstrom": 0.048, "quench_ps": 13.8, "structure_from_learned_potential": {"lattice_angstrom": [[11.336, 0.0, 0.0], [0.0, 11.336, 0.0], [0.0, 0.0, 32.453]], "sites_fractional": [["Ga", 0.0221, 0.0289, 0.4402], ["Ga", 0.2528, 0.2288, 0.4404], ["Ga", 0.0557, 0.5503, 0.4358], ["Ga", 0.2206, 0.7043, 0.442], ["Ga", 0.5451, 0.0133, 0.4324], ["Ga", 0.7409, 0.2334, 0.4419], ["Ga", 0.5332, 0.515, 0.438], ["Ga", 0.7226, 0.7405, 0.437], ["As", 0.1383, 0.3741, 0.396], ["As", 0.3887, 0.1227, 0.3947], ["As", 0.1275, 0.873, 0.3984], ["As", 0.377, 0.619, 0.3957], ["As", 0.6342, 0.3709, 0.3938], ["As", 0.8827, 0.1334, 0.395], ["As", 0.6355, 0.8745, 0.3867], ["As", 0.8796, 0.6326, 0.3963], ["Ga", 0.0069, 0.2578, 0.3511], ["Ga", 0.2522, 0.9965, 0.3527], ["Ga", 0.0, 0.7565, 0.3519], ["Ga", 0.2561, 0.4987, 0.3506], ["Ga", 0.5035, 0.2547, 0.3501], ["Ga", 0.7608, 0.0065, 0.3489], ["Ga", 0.4957, 0.7473, 0.3504], ["Ga", 0.758, 0.5028, 0.3517], ["As", 0.125, 0.125, 0.3057], ["As", 0.375, 0.375, 0.3057], ["As", 0.125, 0.625, 0.3057], ["As", 0.375, 0.875, 0.3057], ["As", 0.625, 0.125, 0.3057], ["As", 0.875, 0.375, 0.3057], ["As", 0.625, 0.625, 0.3057], ["As", 0.875, 0.875, 0.3057], ["Ga", 0.0, 0.0, 0.262], ["Ga", 0.25, 0.25, 0.262], ["Ga", 0.0, 0.5, 0.262], ["Ga", 0.25, 0.75, 0.262], ["Ga", 0.5, 0.0, 0.262], ["Ga", 0.75, 0.25, 0.262], ["Ga", 0.5, 0.5, 0.262], ["Ga", 0.75, 0.75, 0.262], ["As", 0.125, 0.375, 0.2183], ["As", 0.375, 0.125, 0.2183], ["As", 0.125, 0.875, 0.2183], ["As", 0.375, 0.625, 0.2183], ["As", 0.625, 0.375, 0.2183], ["As", 0.875, 0.125, 0.2183], ["As", 0.625, 0.875, 0.2183], ["As", 0.875, 0.625, 0.2183], ["Ga", 0.0, 0.25, 0.1747], ["Ga", 0.25, 0.0, 0.1747], ["Ga", 0.0, 0.75, 0.1747], ["Ga", 0.25, 0.5, 0.1747], ["Ga", 0.5, 0.25, 0.1747], ["Ga", 0.75, 0.0, 0.1747], ["Ga", 0.5, 0.75, 0.1747], ["Ga", 0.75, 0.5, 0.1747], ["As", 0.125, 0.125, 0.131], ["As", 0.375, 0.375, 0.131], ["As", 0.125, 0.625, 0.131], ["As", 0.375, 0.875, 0.131], ["As", 0.625, 0.125, 0.131], ["As", 0.875, 0.375, 0.131], ["As", 0.625, 0.625, 0.131], ["As", 0.875, 0.875, 0.131], ["Ga", 0.993, 0.0017, 0.0842], ["Ga", 0.2545, 0.251, 0.0857], ["Ga", 0.9961, 0.5018, 0.0877], ["Ga", 0.2424, 0.7599, 0.0887], ["Ga", 0.4904, 0.0117, 0.0863], ["Ga", 0.7533, 0.244, 0.0835], ["Ga", 0.5049, 0.4904, 0.0866], ["Ga", 0.7531, 0.7506, 0.0882], ["As", 0.118, 0.3718, 0.0463], ["As", 0.3789, 0.1356, 0.0353], ["As", 0.1237, 0.8799, 0.0416], ["As", 0.3691, 0.6241, 0.05], ["As", 0.6321, 0.3719, 0.0371], ["As", 0.8631, 0.1135, 0.0347], ["As", 0.6174, 0.877, 0.0478], ["As", 0.8746, 0.6301, 0.0432], ["Ga", 0.0069, 0.2423, 0.9976], ["Ga", 0.2132, 0.0372, 0.9976], ["Ga", 0.0164, 0.7352, 0.9989], ["Ga", 0.228, 0.5222, 0.0097], ["Ga", 0.5268, 0.2442, 0.9856], ["Ga", 0.7052, 0.9753, 0.9898], ["Ga", 0.5074, 0.7315, 0.0106], ["Ga", 0.7401, 0.5244, 0.9975], ["Hf", 0.9815, 0.5263, 0.5824], ["O", 0.5572, 0.6279, 0.8147], ["O", 0.6144, 0.6263, 0.9832], ["Si", 0.861, 0.393, 0.9191], ["Si", 0.7059, 0.4629, 0.6115], ["Hf", 0.3146, 0.1941, 0.6682], ["O", 0.9672, 0.8418, 0.864], ["Hf", 0.8418, 0.3787, 0.6878], ["Hf", 0.6012, 0.7057, 0.9259], ["O", 0.4928, 0.2482, 0.5405], ["O", 0.8673, 0.977, 0.6989], ["Hf", 0.4383, 0.9171, 0.6905], ["O", 0.662, 0.5902, 0.5945], ["O", 0.1214, 0.552, 0.7447], ["Si", 0.9712, 0.2213, 0.7717], ["O", 0.0802, 0.792, 0.6221], ["Si", 0.1156, 0.3487, 0.6496], ["O", 0.2244, 0.2336, 0.7286], ["Hf", 0.4573, 0.035, 0.8225], ["O", 0.6997, 0.8549, 0.9483], ["Si", 0.2874, 0.6677, 0.664], ["O", 0.2977, 0.7594, 0.488], ["Hf", 0.3688, 0.4493, 0.9031], ["Hf", 0.9283, 0.8651, 0.5905], ["O", 0.2474, 0.3842, 0.6697], ["Hf", 0.52, 0.7025, 0.6067], ["Hf", 0.2232, 0.7099, 0.7482], ["O", 0.3061, 0.9654, 0.5341], ["O", 0.3628, 0.4422, 0.5456], ["O", 0.6568, 0.4156, 0.6571], ["O", 0.7657, 0.4227, 0.8755], ["Hf", 0.2311, 0.411, 0.7402], ["O", 0.3655, 0.7547, 0.5743], ["O", 0.2634, 0.8029, 0.8785], ["O", 0.6462, 0.1708, 0.8796], ["Hf", 0.9593, 0.1084, 0.6725], ["O", 0.4532, 0.5276, 0.6315], ["O", 0.8595, 0.4964, 0.7313], ["Hf", 0.6684, 0.9886, 0.5199], ["Hf", 0.6318, 0.19, 0.6685], ["O", 0.4412, 0.3529, 0.8568], ["O", 0.1189, 0.1493, 0.9768], ["O", 0.9759, 0.3595, 0.9567], ["O", 0.2054, 0.3941, 0.887], ["O", 0.3648, 0.6356, 0.7795], ["O", 0.6009, 0.6501, 0.4541], ["Hf", 0.1853, 0.7466, 0.5746], ["O", 0.3087, 0.868, 0.7316], ["O", 0.9606, 0.013, 0.6215], ["Hf", 0.1024, 0.7423, 0.8548], ["O", 0.5105, 0.4235, 0.4834], ["O", 0.251, 0.4262, 0.803], ["O", 0.9399, 0.2427, 0.7224], ["O", 0.9792, 0.0187, 0.4937], ["Si", 0.7276, 0.1391, 0.9195], ["O", 0.5677, 0.8288, 0.723], ["O", 0.9143, 0.416, 0.5457], ["Hf", 0.3737, 0.8885, 0.9162], ["O", 0.6136, 0.8107, 0.6398], ["Hf", 0.6041, 0.3411, 0.8835], ["O", 0.7538, 0.8168, 0.4865], ["O", 0.8068, 0.5029, 0.9464], ["Si", 0.8638, 0.4401, 0.499], ["O", 0.013, 0.4105, 0.6742], ["O", 0.529, 0.9211, 0.4788], ["O", 0.033, 0.3389, 0.7933], ["O", 0.7839, 0.2697, 0.9293], ["O", 0.6096, 0.0224, 0.6831], ["O", 0.3229, 0.2811, 0.4871], ["Hf", 0.14, 0.0313, 0.5216], ["O", 0.3445, 0.2681, 0.6094], ["O", 0.5718, 0.1414, 0.7937], ["O", 0.7477, 0.7105, 0.8864], ["O", 0.1035, 0.6019, 0.9809], ["O", 0.7761, 0.8897, 0.5588], ["O", 0.5713, 0.7484, 0.5469], ["Hf", 0.7431, 0.7041, 0.5347], ["O", 0.3581, 0.5707, 0.8586], ["O", 0.1024, 0.9975, 0.6965], ["O", 0.6609, 0.0993, 0.4616], ["O", 0.1175, 0.206, 0.652], ["O", 0.9825, 0.4618, 0.4733], ["O", 0.6405, 0.1122, 0.961], ["Hf", 0.8527, 0.856, 0.9104], ["O", 0.6198, 0.4041, 0.8158], ["O", 0.1226, 0.4085, 0.6038], ["O", 0.059, 0.11, 0.774], ["O", 0.2047, 0.1428, 0.5604], ["Hf", 0.7038, 0.5752, 0.848], ["O", 0.1073, 0.6036, 0.8915], ["O", 0.0264, 0.7669, 0.7392], ["O", 0.5699, 0.5358, 0.897], ["O", 0.5196, 0.9928, 0.5533], ["Si", 0.6225, 0.2366, 0.5663], ["O", 0.5919, 0.563, 0.724], ["O", 0.4331, 0.0184, 0.8822], ["O", 0.2691, 0.9561, 0.9549], ["O", 0.4994, 0.3291, 0.9361], ["Hf", 0.1022, 0.4769, 0.9327], ["O", 0.6906, 0.2887, 0.7225], ["Hf", 0.6323, 0.6958, 0.7574], ["Hf", 0.6839, 0.2629, 0.7821], ["Hf", 0.2137, 0.0581, 0.7482], ["Hf", 0.4238, 0.839, 0.5198], ["O", 0.1666, 0.103, 0.4617], ["Hf", 0.0257, 0.8429, 0.6815], ["Hf", 0.4322, 0.4785, 0.8067], ["O", 0.9532, 0.8028, 0.9533], ["O", 0.5795, 0.1802, 0.6097], ["Si", 0.4215, 0.3527, 0.5117], ["O", 0.4727, 0.2793, 0.6809], ["Hf", 0.3866, 0.7408, 0.8321], ["O", 0.4801, 0.8705, 0.8064], ["O", 0.207, 0.7763, 0.8057], ["O", 0.4629, 0.786, 0.9595], ["O", 0.4117, 0.4118, 0.7475], ["O", 0.3646, 0.0431, 0.6332], ["Hf", 0.3101, 0.441, 0.6018], ["O", 0.8196, 0.0334, 0.9142], ["O", 0.7822, 0.7432, 0.7282], ["Hf", 0.4909, 0.4613, 0.6902], ["O", 0.3914, 0.7655, 0.6554], ["O", 0.8105, 0.2114, 0.6568], ["O", 0.8912, 0.6827, 0.5713], ["O", 0.8454, 0.4692, 0.6257], ["O", 0.3035, 0.0628, 0.7996], ["O", 0.9754, 0.4171, 0.8866], ["O", 0.494, 0.7706, 0.8832], ["O", 0.8687, 0.8046, 0.6491], ["O", 0.7823, 0.6375, 0.7977], ["O", 0.7904, 0.3294, 0.4822], ["O", 0.1149, 0.6058, 0.5533], ["O", 0.7077, 0.1473, 0.5426], ["O", 0.8433, 0.2099, 0.795], ["O", 0.2411, 0.61, 0.6216], ["O", 0.024, 0.6031, 0.817], ["Hf", 0.7294, 0.8663, 0.6847], ["Hf", 0.095, 0.4453, 0.8365], ["O", 0.1773, 0.7328, 0.6861], ["Hf", 0.9335, 0.6274, 0.7603], ["O", 0.0796, 0.878, 0.5507], ["O", 0.7847, 0.5599, 0.5039], ["O", 0.3673, 0.0714, 0.7105], ["Hf", 0.3756, 0.103, 0.575], ["O", 0.6761, 0.3664, 0.576], ["O", 0.2762, 0.4715, 0.9567], ["O", 0.3325, 0.5797, 0.701]]}, "structure_after_r2scan": {"lattice_angstrom": [[11.336, 0.0, 0.0], [0.0, 11.336, 0.0], [0.0, 0.0, 32.453]], "sites_fractional": [["Ga", 0.0136, 0.0304, 0.4415], ["Ga", 0.2453, 0.2279, 0.4419], ["Ga", 0.0469, 0.5459, 0.4377], ["Ga", 0.2073, 0.7002, 0.4452], ["Ga", 0.539, 0.0109, 0.4334], ["Ga", 0.7323, 0.2312, 0.4445], ["Ga", 0.5263, 0.5121, 0.4385], ["Ga", 0.7184, 0.7403, 0.4378], ["As", 0.1347, 0.3738, 0.3964], ["As", 0.3838, 0.122, 0.3956], ["As", 0.1235, 0.8731, 0.3984], ["As", 0.3703, 0.6224, 0.3959], ["As", 0.6302, 0.3689, 0.3936], ["As", 0.8765, 0.1342, 0.395], ["As", 0.6323, 0.8747, 0.3867], ["As", 0.8759, 0.6325, 0.3959], ["Ga", 0.005, 0.2569, 0.3519], ["Ga", 0.2498, 0.9957, 0.3534], ["Ga", 0.9991, 0.7552, 0.3517], ["Ga", 0.2535, 0.4976, 0.3509], ["Ga", 0.5, 0.2513, 0.3504], ["Ga", 0.7588, 0.0056, 0.3491], ["Ga", 0.4942, 0.7459, 0.3511], ["Ga", 0.7553, 0.5023, 0.3523], ["As", 0.125, 0.125, 0.3057], ["As", 0.375, 0.375, 0.3057], ["As", 0.125, 0.625, 0.3057], ["As", 0.375, 0.875, 0.3057], ["As", 0.625, 0.125, 0.3057], ["As", 0.875, 0.375, 0.3057], ["As", 0.625, 0.625, 0.3057], ["As", 0.875, 0.875, 0.3057], ["Ga", 0.0, 0.0, 0.262], ["Ga", 0.25, 0.25, 0.262], ["Ga", 0.0, 0.5, 0.262], ["Ga", 0.25, 0.75, 0.262], ["Ga", 0.5, 0.0, 0.262], ["Ga", 0.75, 0.25, 0.262], ["Ga", 0.5, 0.5, 0.262], ["Ga", 0.75, 0.75, 0.262], ["As", 0.125, 0.375, 0.2183], ["As", 0.375, 0.125, 0.2183], ["As", 0.125, 0.875, 0.2183], ["As", 0.375, 0.625, 0.2183], ["As", 0.625, 0.375, 0.2183], ["As", 0.875, 0.125, 0.2183], ["As", 0.625, 0.875, 0.2183], ["As", 0.875, 0.625, 0.2183], ["Ga", 0.0, 0.25, 0.1747], ["Ga", 0.25, 0.0, 0.1747], ["Ga", 0.0, 0.75, 0.1747], ["Ga", 0.25, 0.5, 0.1747], ["Ga", 0.5, 0.25, 0.1747], ["Ga", 0.75, 0.0, 0.1747], ["Ga", 0.5, 0.75, 0.1747], ["Ga", 0.75, 0.5, 0.1747], ["As", 0.125, 0.125, 0.131], ["As", 0.375, 0.375, 0.131], ["As", 0.125, 0.625, 0.131], ["As", 0.375, 0.875, 0.131], ["As", 0.625, 0.125, 0.131], ["As", 0.875, 0.375, 0.131], ["As", 0.625, 0.625, 0.131], ["As", 0.875, 0.875, 0.131], ["Ga", 0.9932, 0.0011, 0.0838], ["Ga", 0.2542, 0.2508, 0.086], ["Ga", 0.9957, 0.5017, 0.0881], ["Ga", 0.2419, 0.7597, 0.0886], ["Ga", 0.4907, 0.011, 0.0866], ["Ga", 0.7526, 0.2431, 0.0834], ["Ga", 0.5046, 0.4899, 0.0867], ["Ga", 0.7521, 0.7506, 0.0884], ["As", 0.1165, 0.3713, 0.0466], ["As", 0.3776, 0.1334, 0.0363], ["As", 0.1234, 0.8778, 0.0407], ["As", 0.3658, 0.6214, 0.0504], ["As", 0.6282, 0.369, 0.0375], ["As", 0.8607, 0.1109, 0.0348], ["As", 0.6155, 0.8745, 0.0481], ["As", 0.8719, 0.6275, 0.0438], ["Ga", 0.0052, 0.2408, 0.9988], ["Ga", 0.2139, 0.037, 0.9976], ["Ga", 0.0116, 0.732, 0.9994], ["Ga", 0.2248, 0.521, 0.0094], ["Ga", 0.5232, 0.2379, 0.9864], ["Ga", 0.7012, 0.9698, 0.9892], ["Ga", 0.502, 0.731, 0.0113], ["Ga", 0.7352, 0.5217, 0.9988], ["Hf", 0.9697, 0.5256, 0.5836], ["O", 0.5416, 0.6114, 0.8181], ["O", 0.6085, 0.6229, 0.985], ["Si", 0.8539, 0.3868, 0.9206], ["Si", 0.6931, 0.4645, 0.6142], ["Hf", 0.3036, 0.193, 0.6696], ["O", 0.9541, 0.8338, 0.8641], ["Hf", 0.8288, 0.3767, 0.6896], ["Hf", 0.5904, 0.6979, 0.9272], ["O", 0.4828, 0.2508, 0.5418], ["O", 0.8549, 0.9714, 0.6994], ["Hf", 0.4271, 0.9158, 0.6877], ["O", 0.6493, 0.5907, 0.5961], ["O", 0.1215, 0.5428, 0.7444], ["Si", 0.9711, 0.2112, 0.7721], ["O", 0.0617, 0.7808, 0.6214], ["Si", 0.1037, 0.3485, 0.6523], ["O", 0.2107, 0.2147, 0.7283], ["Hf", 0.4629, 0.0089, 0.817], ["O", 0.6884, 0.8485, 0.9488], ["Si", 0.2745, 0.672, 0.6626], ["O", 0.2809, 0.7593, 0.4906], ["Hf", 0.3608, 0.4417, 0.903], ["Hf", 0.9148, 0.8607, 0.5911], ["O", 0.2346, 0.382, 0.6733], ["Hf", 0.5048, 0.7027, 0.6062], ["Hf", 0.215, 0.6963, 0.7469], ["O", 0.2962, 0.9762, 0.5306], ["O", 0.3514, 0.4436, 0.5465], ["O", 0.6448, 0.4196, 0.6602], ["O", 0.7549, 0.4141, 0.8781], ["Hf", 0.1998, 0.3869, 0.7469], ["O", 0.3505, 0.7594, 0.5735], ["O", 0.2506, 0.7977, 0.8789], ["O", 0.6453, 0.1641, 0.8818], ["Hf", 0.9476, 0.104, 0.6731], ["O", 0.4402, 0.5259, 0.6321], ["O", 0.8455, 0.4928, 0.7346], ["Hf", 0.6564, 0.9881, 0.5218], ["Hf", 0.6192, 0.1897, 0.67], ["O", 0.4315, 0.3461, 0.8568], ["O", 0.117, 0.148, 0.9779], ["O", 0.9737, 0.3571, 0.9575], ["O", 0.1949, 0.3894, 0.8881], ["O", 0.3594, 0.6294, 0.7794], ["O", 0.5964, 0.6471, 0.452], ["Hf", 0.1714, 0.7422, 0.5737], ["O", 0.295, 0.8641, 0.73], ["O", 0.9468, 0.0068, 0.6226], ["Hf", 0.0902, 0.7371, 0.8535], ["O", 0.4996, 0.4243, 0.4841], ["O", 0.2405, 0.4248, 0.8071], ["O", 0.9314, 0.2328, 0.7239], ["O", 0.9662, 0.0169, 0.494], ["Si", 0.725, 0.1341, 0.9219], ["O", 0.5501, 0.8267, 0.7212], ["O", 0.9043, 0.4169, 0.5463], ["Hf", 0.3672, 0.8824, 0.9147], ["O", 0.5961, 0.8103, 0.6401], ["Hf", 0.5934, 0.3308, 0.8835], ["O", 0.7462, 0.8141, 0.4874], ["O", 0.8022, 0.4972, 0.9481], ["Si", 0.8502, 0.4383, 0.5], ["O", 0.0003, 0.4066, 0.6777], ["O", 0.5207, 0.9176, 0.4792], ["O", 0.0451, 0.3313, 0.7888], ["O", 0.7857, 0.2609, 0.9325], ["O", 0.5991, 0.0212, 0.6831], ["O", 0.3126, 0.2801, 0.489], ["Hf", 0.1271, 0.033, 0.5234], ["O", 0.3323, 0.2689, 0.6105], ["O", 0.5785, 0.1244, 0.7941], ["O", 0.7369, 0.7007, 0.8883], ["O", 0.1008, 0.6016, 0.9807], ["O", 0.762, 0.8869, 0.56], ["O", 0.5577, 0.7481, 0.5469], ["Hf", 0.73, 0.7023, 0.5355], ["O", 0.3464, 0.5645, 0.8594], ["O", 0.0892, 0.9903, 0.6963], ["O", 0.6525, 0.0976, 0.4628], ["O", 0.1043, 0.2055, 0.6529], ["O", 0.9641, 0.4527, 0.4711], ["O", 0.6356, 0.1093, 0.963], ["Hf", 0.8419, 0.8463, 0.9111], ["O", 0.6144, 0.3906, 0.8169], ["O", 0.11, 0.4108, 0.6068], ["O", 0.0546, 0.097, 0.7757], ["O", 0.1887, 0.1421, 0.5635], ["Hf", 0.6898, 0.5659, 0.8499], ["O", 0.098, 0.5946, 0.8885], ["O", 0.0081, 0.7589, 0.7383], ["O", 0.5582, 0.5266, 0.899], ["O", 0.5063, 0.9923, 0.5542], ["Si", 0.6115, 0.2373, 0.5681], ["O", 0.5669, 0.5613, 0.7305], ["O", 0.4358, 0.998, 0.876], ["O", 0.2787, 0.9686, 0.9537], ["O", 0.4919, 0.319, 0.9367], ["Hf", 0.0954, 0.474, 0.9332], ["O", 0.6829, 0.2831, 0.7248], ["Hf", 0.6027, 0.7036, 0.7623], ["Hf", 0.6846, 0.2531, 0.7838], ["Hf", 0.2072, 0.0383, 0.747], ["Hf", 0.4103, 0.843, 0.5204], ["O", 0.1538, 0.1061, 0.4623], ["Hf", 0.0106, 0.8366, 0.6814], ["Hf", 0.4209, 0.4695, 0.805], ["O", 0.9435, 0.7954, 0.9538], ["O", 0.5668, 0.1803, 0.6113], ["Si", 0.4112, 0.3541, 0.513], ["O", 0.4612, 0.279, 0.6826], ["Hf", 0.3751, 0.727, 0.8334], ["O", 0.4932, 0.839, 0.8028], ["O", 0.1974, 0.7628, 0.805], ["O", 0.4522, 0.7801, 0.9599], ["O", 0.3839, 0.4041, 0.7478], ["O", 0.3521, 0.0431, 0.6329], ["Hf", 0.2986, 0.4405, 0.6027], ["O", 0.8132, 0.0244, 0.9181], ["O", 0.7587, 0.743, 0.7319], ["Hf", 0.4703, 0.4644, 0.693], ["O", 0.3724, 0.7726, 0.6517], ["O", 0.7985, 0.2109, 0.6587], ["O", 0.8778, 0.6799, 0.5714], ["O", 0.8336, 0.4698, 0.6277], ["O", 0.3069, 0.0369, 0.7972], ["O", 0.9653, 0.4105, 0.8869], ["O", 0.4834, 0.7599, 0.8837], ["O", 0.8514, 0.7994, 0.6497], ["O", 0.7598, 0.6433, 0.8008], ["O", 0.7728, 0.3267, 0.4857], ["O", 0.1009, 0.6017, 0.5523], ["O", 0.6954, 0.1463, 0.5445], ["O", 0.8472, 0.2118, 0.7983], ["O", 0.2295, 0.6104, 0.6207], ["O", 0.0069, 0.598, 0.8158], ["Hf", 0.7142, 0.8629, 0.6857], ["Hf", 0.084, 0.4448, 0.8383], ["O", 0.1622, 0.7286, 0.6858], ["Hf", 0.9018, 0.6339, 0.7617], ["O", 0.0692, 0.8792, 0.5521], ["O", 0.772, 0.5585, 0.5042], ["O", 0.3594, 0.0669, 0.7102], ["Hf", 0.3619, 0.1064, 0.5755], ["O", 0.6649, 0.3666, 0.5788], ["O", 0.27, 0.4688, 0.9567], ["O", 0.3303, 0.5936, 0.6998]]}, "definitions": "The barrier for holes is the channel's valence edge less the insulator's, and that for electrons is the insulator's conduction edge less the channel's. By our own rule, the glass's valence edge passes over one filled level for every 20 anions, which in oxides usually puts it 0.2 to 0.7 eV under the highest, and with nitrogen can put it further. Its conduction edge passes over up to as many empty levels that are spread over fewer than ten atoms.", "run_times": ["r²SCAN and HSE06 on the channel's crystal in our DFT code (8 atoms): 46 s on 16 vCPUs (Intel Xeon).", "melt, quench and vibrations of the glass with PET-MAD, 6 runs (105 atoms): 2,193 to 2,435 s each on 4 vCPUs (AMD EPYC).", "r²SCAN relaxation of the glass in our DFT code, 6 runs (105 atoms): 224 to 977 s each on 16 vCPUs (AMD EPYC, Intel Xeon).", "levels of the glass in our DFT code, once with HSE06 and twice with dielectric-dependent PBE0, 6 runs (105 atoms): 405 to 776 s each on 16 vCPUs (AMD EPYC, Intel Xeon).", "melt and quench of the insulator on the channel with PET-MAD, 10 runs (235 atoms): 507 to 1,144 s each on 16 vCPUs (AMD EPYC, Intel Xeon).", "r²SCAN relaxation of the stack in our DFT code, 10 runs (235 atoms): 318 to 927 s each on 16 vCPUs (AMD EPYC, Intel Xeon)."]}